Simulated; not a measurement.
{"subject": "Diffusion of one In adatom on Ir(100)", "series": ["Adatoms on Ir(100), in which the adatom changes", "In adatoms on metals' fcc (100) faces, in which the substrate's metal changes"], "substrate": "The cell has Ir₈₀ and one adatom, in 10.84 × 10.84 Å at 90°, and is 23.2 Å high. It was cut from the fcc crystal (a = 3.834 Å in r²SCAN+rVV10), with close-packed rows along x, and its lowest 32 atoms are held. The clean slab was relaxed in each semilocal method, also from one random shake, which found nothing lower by over 0.02 eV. No other reconstruction was tried, whatever the real face does.", "method": {"r²SCAN+rVV10": "Plane-wave PAW in the DFT code, with a cutoff of 570 eV (the middle of a smooth one), 3 × 3 k-points centred on Γ, Gaussian smearing of 0.15 eV extrapolated to zero, and a dipole correction. Sites and saddles were run without spin, unless a test of each found a lower magnetic state. Each site and saddle is converged to 0.03 eV/Å on DFT's own forces, and each saddle's DFT curvature along its path is negative or nearly zero, unless a doubt says otherwise. Forces had an SCF tolerance of 1e-6 eV an atom, which is looser than the default. Each energy had the default, and the program's search for lower electronic states.", "PBEsol": "Converged in the same way at its own lattice constant (-0.1%), with a cutoff of 420 eV. Its points began at r²SCAN+rVV10's, and it had no search of its own for other sites or paths.", "RPBE": "Converged in the same way at its own lattice constant (+1.4%), with a cutoff of 420 eV. Its points began at r²SCAN+rVV10's, and it had no search of its own for other sites or paths.", "search": "The learned potential PET-MAD-S v1.6.0 and then PET-OMAD-S v1.0.0, corrected to this case's 11 r²SCAN+rVV10 points, proposed the structures. From 5 unlike places it found 1 site and traced 1 path between sites, and 2 exchanges with one surface atom, of which DFT followed the lowest if it came within about 0.6 eV of the hops. Every energy here is DFT's, but which sites a saddle joins, and the stability of each point in other directions, rest on that corrected potential. An exchange that DFT didn't follow can still end far below the adatom's lowest site.", "left_out": "The energies have no zero-point or thermal part, and no spin–orbit coupling. The cell is neutral, and the surface has no defects but those named."}, "known_errors": ["Against 87 measured barriers on flat faces, mostly of metals, r²SCAN+rVV10's median error is 26% (0.08 eV), more often too high than too low, which misses our mark of 20%. Between cases that share an adatom or a substrate and differ by over 0.1 eV, it has the right order in 169 of 186 pairs, with a mean error of 47% of the mean difference. The measurements have errors too, and those of different laboratories sometimes differ severalfold. On the 67 that all three have, the median errors are 25% in r²SCAN+rVV10, 26% in PBEsol and 19% in RPBE.", "Against 26 measured adsorption energies of metal atoms, nearly all on metals, r²SCAN+rVV10's median error is 26% (0.53 eV; always guessing the measured median gives 15%), and it binds too strongly in 21. That misses our mark of 10%.", "A harder search from other starts, begun on another potential, was made for 24 random cases of this sort. It changed none of 31 barriers by over 0.03 eV, and 2 more had a value in only one of the searches. Rearranged structures are only met by chance, and it met one over 0.1 eV below the usual search's lowest in 1 of those cases. In one its lowest site was 1.6 eV (20%) higher.", "In 15 random cases on flat metals, two more layers with a finer k-mesh and more vacuum changed barriers by a mean of 0.01 eV (2% of their mean size) and at most 0.03 eV, and adsorption energies by a mean of 0.04 eV (1% or less of their mean size) and at most 0.14 eV. In 1 case the larger cell gave no barrier. In one more the two cells' lowest sites were unlike structures, 2.8 eV apart.", "In 11 random cases on flat metals, a wider cell changed barriers by a mean of 0.01 eV (3% of their mean size) and at most 0.07 eV, and adsorption energies by a mean of 0.04 eV (1% of their mean size) and at most 0.11 eV. In one more the two cells' lowest sites were unlike structures, 1.1 eV apart."], "meanings": "An adsorption energy is from the clean slab and the free atom, and is negative where the atom binds. A barrier for hopping is the highest saddle on the lowest route that was found from the adatom's lowest site to a copy of it, less that site's energy. A structure counts as rearranged, and not as a site, if an atom of the slab has left its place, or if the adatom lies over 2 Å below where it would touch the slab from above (by covalent radii).", "energies_eV": {"barrier for hopping, in the easiest direction": {"r²SCAN+rVV10": 0.579, "PBEsol": 0.58, "RPBE": 0.395}, "adsorption energy": {"r²SCAN+rVV10": -4.598, "PBEsol": -4.48, "RPBE": -3.526}}, "agreement_between_methods": ["The barrier for hopping spans 0.185 eV among these 3 methods, or 36% of their mean size.", "The adsorption energy spans 1.072 eV among these 3 methods, or 26% of their mean size.", "They agree on the sign of each energy that more than one of them gives."], "rates_per_second": {"about": "At 25, 100, 250 and 400 °C, for crossing one copy of that saddle from the site that its barrier counts from, by transition-state theory with no tunnelling or recrossing. Every method takes r²SCAN+rVV10's prefactors, which treat the adatom alone, on a held slab, as a quantum harmonic oscillator. The prefactors haven't been checked against measurements, and an error of 0.1 eV in a barrier changes a rate 49-fold at 25 °C and 5.6-fold at 400 °C.", "hopping, in the easiest direction": {"prefactor": "4.1e12, 4.1e12, 4.0e12, 4.0e12 (from vibrations of 2.8, 2.8 and 4.0 THz at the site, and 2.0 and 3.7 THz across the saddle)", "r²SCAN+rVV10": "6.6e2, 6.1e4, 1.1e7, 1.9e8", "PBEsol": "6.4e2, 5.9e4, 1.0e7, 1.8e8", "RPBE": "8.6e5, 1.9e7, 6.3e8, 4.4e9", "fastest_over_slowest": "1.3e3, 3.2e2, 61, 24"}}, "routes_in_r²SCAN+rVV10": {"barrier for hopping, in the easiest direction": "Routes of this height span the whole plane. On the corrected potential one of them has 1 move, of 2.7 Å, and advances by (-2.7, 0.0) Å."}, "sites_and_saddles_in_r²SCAN+rVV10": {"lowest site": {"place": "a fourfold hollow", "nearest_neighbours_A": "2 Ir at 2.74, 2 Ir at 2.75", "height_over_the_clean_slab's_outermost_atom_A": 1.96, "most_displaced_atom_of_the_slab": "Ir, by 0.05 Å", "adatom's_Bader_charge_e": 0.61, "adatom's_Hirshfeld_moment_muB": 0.0, "change_in_the_work_function_eV": -0.47, "atoms_around_the_adatom_A": "In 0.00 0.00 0.00; Ir -1.38 1.38 -1.93; Ir -1.38 -1.38 -1.93; Ir 1.38 1.38 -1.93; Ir 1.38 -1.38 -1.93; Ir 0.00 0.00 -3.74"}, "saddle of the hop": {"energy_over_the_lowest_site_eV": 0.579, "place": "a bridge", "nearest_neighbours_A": "2 Ir at 2.70", "height_over_the_clean_slab's_outermost_atom_A": 2.33, "most_displaced_atom_of_the_slab": "Ir, by 0.02 Å", "adatom's_Bader_charge_e": 0.57, "adatom's_Hirshfeld_moment_muB": 0.0, "change_in_the_work_function_eV": -0.49, "adatom's_rough_share_of_the_motion_along_the_path": 0.99, "atoms_around_the_adatom_A": "In 0.00 0.00 0.00; Ir 0.00 1.37 -2.32; Ir 0.00 -1.37 -2.32; Ir -2.72 1.36 -2.32; Ir -2.72 -1.36 -2.32; Ir 2.72 1.36 -2.33; Ir 2.72 -1.36 -2.33"}}, "clean_surface": {"work_function_eV": {"r²SCAN+rVV10": 5.73, "PBEsol": 5.68, "RPBE": 5.4}, "top_layer's_d_band_centre_from_the_Fermi_level_eV": {"r²SCAN+rVV10": {"Ir": -2.19}}}, "free_atom": {"moment_muB": {"r²SCAN+rVV10": 1.0, "PBEsol": 1.0, "RPBE": 1.0}}, "run_times": ["r²SCAN+rVV10 relaxation of a bulk metal in the DFT code (1 atoms): 12 s on 8 vCPUs (AMD EPYC).", "r²SCAN+rVV10 relaxation of a clean slab (80 atoms): 676 s on 16 vCPUs (AMD EPYC).", "search for sites and paths on the learned potential PET-MAD-S v1.6.0 (81 atoms): 198 s on 8 vCPUs (AMD EPYC).", "r²SCAN+rVV10 single points that steer the search in the DFT code, 2 runs (81 atoms): 14 to 18 s each on one H100.", "search for sites and paths on the learned potential PET-OMAD-S v1.0.0, corrected to the DFT points so far, 2 runs (81 atoms): 92 to 104 s each on 8 vCPUs (Intel Xeon).", "r²SCAN+rVV10 points that settle a minimum, and its search for lower states, in the DFT code (81 atoms): 57 s on one H100.", "r²SCAN+rVV10 points that settle a saddle, and its search for lower states, in the DFT code (81 atoms): 61 s on one H100.", "r²SCAN+rVV10 single point of a clean slab, with the search for lower states, in the DFT code (80 atoms): 773 s on 16 vCPUs (AMD EPYC).", "r²SCAN+rVV10 states of a free atom in the DFT code (1 atoms): 224 s on 8 vCPUs (AMD EPYC).", "r²SCAN+rVV10 single points for the adatom's vibrations in the DFT code, 2 runs (81 atoms): 25 to 27 s each on one H100.", "PBEsol relaxation of a bulk metal in the DFT code (1 atoms): 8 s on 8 vCPUs (AMD EPYC).", "PBEsol relaxation of a clean slab, 2 runs (80 atoms): 42 to 250 s each on 16 vCPUs (AMD EPYC).", "PBEsol single point of a clean slab, with the search for lower states, in the DFT code (80 atoms): 277 s on 16 vCPUs (AMD EPYC).", "PBEsol states of a free atom in the DFT code (1 atoms): 49 s on 8 vCPUs (AMD EPYC).", "PBEsol points that settle a minimum, and its search for lower states, in the DFT code (81 atoms): 38 s on one H100.", "PBEsol points that settle a saddle, and its search for lower states, in the DFT code (81 atoms): 29 s on one H100.", "RPBE relaxation of a bulk metal in the DFT code (1 atoms): 9 s on 8 vCPUs (AMD EPYC).", "RPBE relaxation of a clean slab, 2 runs (80 atoms): 30 to 284 s each on 16 vCPUs (AMD EPYC).", "RPBE single point of a clean slab, with the search for lower states, in the DFT code (80 atoms): 300 s on 16 vCPUs (AMD EPYC).", "RPBE states of a free atom in the DFT code (1 atoms): 86 s on 8 vCPUs (AMD EPYC).", "RPBE points that settle a minimum, and its search for lower states, in the DFT code (81 atoms): 29 s on one H100.", "RPBE points that settle a saddle, and its search for lower states, in the DFT code (81 atoms): 34 s on one H100."]}